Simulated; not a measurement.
{"material": "amorphous SiO₂/largely crystalline HfO₂ with an oxide layer of Ac, at 10.9×10¹⁴ cations/cm²", "family": "thinner and thicker dipole layers between amorphous silica and largely crystalline hafnia", "design": {"dopant": "Ac", "codopant": null, "share": 50, "cations": 12}, "added_cations_1e14_per_cm2": {"Ac": 10.88}, "method": "Learned potentials made this structure. NEP89 quenched the two films, and PET-MAD relaxed them, and then, with every mass set to 25 u, melted the middle of the stack at 5000 K, held it at 3200 K for 4.5 ps, cooled it to 1400 K in 9 ps and then to 100 K, and relaxed it. r²SCAN at 500 eV (PAW, Γ point, dipole correction) then relaxed it for up to 12 steps, towards 0.12 eV/Å. Atoms tagged 0 stayed where the potentials put them, and those tagged 2 moved as one body. The undoped stacks' and crystalline oxides' values were calculated beforehand in the DFT code, with the same PAW files. A threshold shift is the vacuum step of a blank, which is the same stack with a layer of HfO₂, less this stack's. The blank's layer has as many cations as this one. What HSE06 adds to the blank is taken from a blank with eight. No cell was tested for whether bonds still join the silica to the hafnia.", "check_against_measurements": "At this dose the method failed its check. With La, Al and Y, mean shifts from the blank were 0.37 V off, where predicting no shift gives 0.29, though the three came out in the measured order. From the stack with no layer, which wasn't the check's zero, they were 0.20 V off. The measured values were interpolated or scaled from other doses, and the other elements and quantities are unchecked at this one. No measured shift was compared for Ac.", "limits": "There is no silicon channel, gate metal or fixed charge, and the layer was put at the interface by hand. The potentials have no explicit long-range electrostatics. PET-MAD's energies favour large dipoles more than r²SCAN's do, so it probably exaggerates differences between layers. The slab's free faces can set its gap. The melt's height is fixed by an assumed volume for each oxide, which the added thickness mostly repeats.", "note": "This is one small glass. Its step scatters from glass to glass by 0.6 to 1.2 V, depending on the layer, so only the mean of many is a prediction. A state's shares are as the DFT code divides it among the atoms, and another division would give other shares.", "zero_of_the_shifts": "The blank only adds HfO₂ to HfO₂, which should shift nothing, yet its vacuum step lies 0.41 ± 0.05 V from that of the stack with no layer, for an unknown cause. So the zero of these shifts is unsure by about that much, and those from the blank were mostly more negative than the measured ones.", "threshold_shift_of_all_cells_V": {"mean": -0.761, "standard_error": 0.081, "cells": 127, "mean_from_the_stack_with_no_layer": -0.349}, "r2SCAN": {"vacuum_step_hafnia_less_silica_eV": -1.677, "slab_gap_eV": 3.719, "highest_filled_state_shares": {"O": 0.9, "Si": 0.01, "Hf": 0.0, "Ac": 0.09}, "lowest_empty_state_shares": {"O": 0.39, "Si": 0.0, "Hf": 0.61, "Ac": 0.0}, "threshold_shift_V": -0.078, "largest_force_left_eV_per_angstrom": 0.743, "dopants": {"Ac": {"effective_coordination_number": 6.04, "oxygen_bond_angstrom": 2.544, "share_of_its_oxygens_on_Si": 0.34, "share_of_its_oxygens_on_Hf": 0.46}}, "Si_O_Si_bridges": 42, "oxygens_on_one_Si": 12, "O_O_bonds": 0}, "structure_from_the_learned_potentials": {"cell_angstrom": [10.5, 10.5, 32.0], "elements": "O Si O Si O O O O O O Si O Si O O O O Si O Si O O O Si O O Si O O O O Si Si Si O O Si O Si O O O O O O O Si Si Si O Si O Si Si O Si O O O O Si O Si Si O O O O O O Si O O Hf O O Hf Hf Hf Hf O Hf O O Hf O Hf Hf Hf Hf O Hf O O O Hf O O Hf Hf O O O O O O O O O O O Hf Hf O O O O O Hf O Hf Hf O Hf Hf O O O Hf O O O O O O O Hf O O O O O O O O O Ac O O O O Ac Ac Ac O O O O O Ac Ac O O O Ac O Ac Ac O Ac Ac O Ac O", "tags": "011100111010010010100100011001100000111000110001110100000111101111111011211212222112122221111221122112222122121211212221211211122221121111121211111111111111111111111111111111", "positions_angstrom": [[3.092, 1.121, 7.863], [1.05, 9.209, 10.72], [5.276, 5.808, 10.196], [6.508, 9.086, 11.341], [2.183, 6.984, 6.072], [3.866, 6.94, 8.112], [1.779, 2.037, 10.052], [0.003, 7.956, 10.398], [2.302, 3.799, 12.049], [9.058, 6.115, 8.781], [2.48, 2.248, 11.532], [5.565, 9.463, 7.704], [1.804, 0.98, 8.828], [0.006, 5.31, 10.668], [3.583, 2.873, 6.049], [0.832, 9.074, 6.71], [8.529, 1.28, 10.343], [8.568, 6.41, 7.27], [1.849, 9.953, 9.509], [7.041, 9.083, 8.266], [3.903, 4.361, 8.346], [2.083, 1.549, 18.687], [1.005, 6.893, 8.383], [4.42, 4.039, 6.832], [9.868, 6.897, 6.381], [4.088, 5.767, 12.588], [5.543, 1.578, 11.458], [9.535, 0.22, 5.702], [8.294, 2.97, 8.331], [7.587, 10.292, 14.852], [2.012, 1.353, 12.806], [8.001, 0.454, 6.235], [0.483, 0.132, 6.437], [3.167, 1.306, 6.258], [6.786, 10.088, 5.497], [8.024, 4.979, 6.648], [2.587, 5.428, 11.967], [5.59, 7.85, 11.81], [9.613, 4.189, 11.448], [7.524, 7.674, 7.512], [7.779, 2.079, 6.056], [0.487, 0.898, 7.884], [7.094, 8.89, 9.858], [10.139, 1.425, 17.675], [7.997, 10.326, 7.764], [5.934, 3.531, 7.038], [3.774, 6.914, 6.468], [7.781, 2.626, 9.823], [9.647, 1.17, 11.472], [1.954, 8.804, 11.96], [7.532, 3.424, 6.98], [1.599, 6.069, 13.074], [3.947, 5.738, 9.219], [5.308, 9.598, 6.107], [4.627, 8.132, 5.756], [0.841, 7.464, 6.859], [4.285, 0.281, 5.69], [6.246, 2.283, 10.158], [4.017, 1.954, 11.236], [9.075, 0.948, 13.004], [8.54, 9.983, 13.589], [4.343, 5.45, 6.004], [10.422, 6.56, 9.565], [5.485, 6.205, 11.794], [8.206, 3.9, 10.729], [0.032, 10.398, 11.224], [10.314, 2.671, 11.583], [2.727, 5.806, 10.357], [5.636, 10.44, 11.444], [1.712, 0.873, 5.625], [1.155, 0.847, 17.498], [9.393, 4.49, 13.013], [3.852, 3.263, 24.496], [6.654, 8.611, 20.954], [0.406, 0.097, 21.357], [9.052, 8.509, 26.451], [1.452, 8.75, 21.272], [10.349, 3.258, 26.079], [2.438, 8.511, 24.978], [5.101, 3.259, 26.081], [6.573, 10.259, 24.689], [6.793, 1.513, 20.907], [8.981, 8.326, 17.507], [9.102, 6.758, 24.493], [9.231, 10.138, 22.38], [9.052, 1.511, 26.451], [10.349, 6.758, 26.079], [10.35, 10.258, 26.08], [7.686, 1.508, 24.975], [1.806, 1.573, 20.756], [2.715, 8.604, 22.912], [4.161, 3.344, 22.275], [3.009, 3.245, 20.631], [9.101, 10.257, 24.494], [3.803, 8.511, 26.454], [6.875, 4.879, 20.776], [2.698, 7.239, 17.756], [3.803, 5.015, 26.455], [2.437, 5.012, 24.979], [3.933, 6.77, 22.448], [5.592, 3.211, 20.665], [0.993, 5.009, 26.501], [3.803, 1.512, 26.454], [9.053, 5.01, 26.452], [1.324, 6.76, 24.69], [7.882, 8.56, 22.815], [9.103, 3.259, 24.493], [6.246, 8.508, 26.499], [10.393, 8.342, 22.502], [6.574, 3.258, 24.69], [2.89, 10.171, 20.729], [5.1, 10.258, 26.08], [0.436, 7.752, 17.75], [5.504, 10.361, 20.689], [6.245, 1.508, 26.502], [7.787, 6.786, 20.859], [1.324, 3.259, 24.692], [1.324, 10.261, 24.691], [7.687, 5.008, 24.976], [8.296, 1.511, 22.668], [2.436, 1.51, 24.98], [9.088, 6.77, 22.431], [2.772, 1.526, 22.661], [7.686, 8.509, 24.976], [4.199, 10.342, 22.364], [2.822, 4.997, 22.813], [5.663, 2.092, 16.029], [3.852, 10.26, 24.496], [5.1, 6.758, 26.079], [6.573, 6.758, 24.689], [3.852, 6.762, 24.495], [6.856, 4.881, 18.762], [5.204, 8.426, 22.335], [0.995, 8.509, 26.503], [0.341, 2.837, 21.156], [5.355, 1.562, 22.534], [9.377, 3.436, 22.358], [5.097, 5.216, 16.428], [7.929, 4.97, 22.808], [0.995, 1.508, 26.503], [0.901, 7.585, 15.727], [6.245, 5.008, 26.501], [5.241, 5.309, 21.942], [2.858, 7.15, 20.828], [8.046, 10.159, 20.722], [1.283, 9.731, 17.771], [9.859, 6.517, 14.264], [9.774, 9.075, 14.025], [1.672, 1.151, 15.972], [10.339, 5.295, 21.966], [3.639, 8.714, 15.02], [5.24, 0.108, 14.816], [0.399, 2.748, 14.296], [5.102, 3.186, 17.991], [0.588, 4.626, 15.589], [8.154, 3.305, 20.787], [6.81, 1.605, 18.867], [6.657, 5.56, 12.652], [8.753, 2.76, 15.445], [3.028, 6.373, 15.523], [3.871, 9.144, 18.445], [6.029, 1.986, 12.941], [0.179, 5.754, 18.238], [8.192, 5.567, 15.865], [8.028, 0.125, 17.339], [5.755, 7.864, 19.362], [9.427, 3.968, 17.343], [1.484, 5.278, 20.203], [0.55, 7.801, 19.826], [6.777, 6.87, 17.298], [6.88, 3.819, 14.357], [5.785, 9.498, 16.944], [1.667, 9.642, 14.095], [7.725, 9.208, 12.415]]}, "structure_after_r2SCAN": {"cell_angstrom": [10.5, 10.5, 32.0], "elements": "O Si O Si O O O O O O Si O Si O O O O Si O Si O O O Si O O Si O O O O Si Si Si O O Si O Si O O O O O O O Si Si Si O Si O Si Si O Si O O O O Si O Si Si O O O O O O Si O O Hf O O Hf Hf Hf Hf O Hf O O Hf O Hf Hf Hf Hf O Hf O O O Hf O O Hf Hf O O O O O O O O O O O Hf Hf O O O O O Hf O Hf Hf O Hf Hf O O O Hf O O O O O O O Hf O O O O O O O O O Ac O O O O Ac Ac Ac O O O O O Ac Ac O O O Ac O Ac Ac O Ac Ac O Ac O", "tags": "011100111010010010100100011001100000111000110001110100000111101111111011211212222112122221111221122112222122121211212221211211122221121111121211111111111111111111111111111111", "positions_angstrom": [[3.092, 1.121, 7.863], [0.996, 9.277, 10.717], [5.347, 5.899, 10.063], [6.5, 9.211, 11.322], [2.183, 6.984, 6.072], [3.866, 6.94, 8.112], [1.767, 2.11, 9.975], [-0.064, 8.046, 10.334], [2.385, 3.867, 12.001], [9.058, 6.115, 8.781], [2.468, 2.323, 11.451], [5.565, 9.463, 7.704], [1.804, 0.98, 8.828], [0.044, 5.409, 10.664], [3.583, 2.873, 6.049], [0.832, 9.074, 6.71], [8.515, 1.361, 10.334], [8.568, 6.41, 7.27], [1.867, 9.977, 9.525], [7.041, 9.083, 8.266], [3.903, 4.361, 8.346], [2.532, 2.45, 18.1], [1.005, 6.893, 8.383], [4.42, 4.039, 6.832], [9.868, 6.897, 6.381], [4.373, 5.67, 12.473], [5.556, 1.772, 11.397], [9.535, 0.22, 5.702], [8.294, 2.97, 8.331], [7.426, 10.38, 14.613], [1.95, 1.464, 12.708], [8.001, 0.454, 6.235], [0.483, 0.132, 6.437], [3.167, 1.306, 6.258], [6.786, 10.088, 5.497], [8.024, 4.979, 6.648], [2.814, 5.449, 11.944], [5.432, 8.046, 11.68], [9.652, 4.27, 11.418], [7.524, 7.674, 7.512], [7.779, 2.079, 6.056], [0.487, 0.898, 7.884], [7.068, 8.942, 9.841], [10.698, 2.039, 16.829], [7.997, 10.326, 7.764], [5.934, 3.531, 7.038], [3.774, 6.914, 6.468], [7.779, 2.705, 9.824], [9.658, 1.293, 11.447], [1.842, 8.815, 11.971], [7.532, 3.424, 6.98], [1.909, 6.194, 13.021], [3.947, 5.738, 9.219], [5.308, 9.598, 6.107], [4.627, 8.132, 5.756], [0.841, 7.464, 6.859], [4.285, 0.281, 5.69], [6.221, 2.42, 10.054], [3.992, 1.964, 11.147], [9.014, 1.106, 12.931], [8.492, 10.115, 13.457], [4.343, 5.45, 6.004], [10.405, 6.617, 9.554], [5.626, 6.398, 11.612], [8.236, 3.976, 10.715], [0.013, 10.502, 11.167], [10.36, 2.775, 11.515], [2.786, 5.849, 10.352], [5.763, 10.64, 11.505], [1.712, 0.873, 5.625], [1.681, 1.419, 17.116], [9.494, 4.642, 12.966], [4.635, 4.526, 23.757], [7.352, 9.764, 20.242], [1.073, 1.26, 20.598], [9.835, 9.772, 25.712], [2.067, 9.919, 20.68], [11.132, 4.521, 25.34], [3.221, 9.774, 24.239], [5.884, 4.522, 25.341], [7.356, 11.522, 23.949], [7.536, 2.721, 20.309], [9.162, 9.22, 17.286], [9.884, 8.021, 23.754], [9.918, 11.375, 21.653], [9.835, 2.774, 25.711], [11.132, 8.021, 25.339], [11.133, 11.521, 25.34], [8.469, 2.772, 24.236], [2.494, 2.682, 20.105], [3.438, 9.84, 22.203], [4.887, 4.533, 21.578], [3.794, 4.299, 19.851], [9.884, 11.521, 23.754], [4.586, 9.775, 25.715], [7.564, 6.192, 20.129], [2.819, 7.506, 17.628], [4.586, 6.278, 25.716], [3.22, 6.275, 24.24], [4.676, 8.005, 21.681], [6.352, 4.422, 20.141], [1.776, 6.272, 25.762], [4.586, 2.775, 25.714], [9.836, 6.273, 25.712], [2.107, 8.024, 23.951], [8.634, 9.789, 22.072], [9.886, 4.522, 23.753], [7.029, 9.771, 25.76], [11.176, 9.726, 22.098], [7.357, 4.521, 23.951], [3.582, 11.316, 20.076], [5.883, 11.521, 25.341], [0.463, 8.464, 17.552], [6.261, 11.573, 20.031], [7.028, 2.772, 25.762], [8.514, 8.015, 20.195], [2.107, 4.522, 23.952], [2.107, 11.524, 23.952], [8.47, 6.272, 24.236], [8.994, 2.753, 21.984], [3.219, 2.773, 24.24], [10.026, 8.067, 21.557], [3.48, 2.749, 21.999], [8.469, 9.772, 24.237], [4.932, 11.522, 21.623], [3.56, 6.226, 22.083], [5.906, 2.752, 15.83], [4.635, 11.523, 23.756], [5.883, 8.021, 25.34], [7.356, 8.021, 23.949], [4.636, 8.025, 23.756], [7.37, 6.007, 18.171], [5.952, 9.646, 21.7], [1.778, 9.772, 25.764], [1.06, 3.997, 20.499], [6.056, 2.747, 21.899], [10.094, 4.721, 21.655], [5.413, 5.875, 15.972], [8.683, 6.265, 22.096], [1.778, 2.771, 25.764], [0.967, 8.094, 15.641], [7.028, 6.271, 25.762], [5.948, 6.507, 21.334], [3.466, 8.395, 20.154], [8.765, 11.38, 19.997], [1.641, 10.377, 17.793], [10.14, 6.878, 13.822], [9.808, 9.371, 13.973], [2.431, 1.351, 15.646], [11.145, 6.424, 21.54], [3.838, 9.069, 15.218], [5.109, 0.829, 14.707], [0.523, 3.04, 14.359], [5.522, 4.188, 17.673], [0.919, 5.044, 15.464], [8.904, 4.619, 20.06], [7.603, 2.953, 18.317], [7.01, 6.032, 12.311], [8.78, 3.173, 15.354], [3.109, 6.661, 15.381], [4.146, 9.558, 17.898], [6.029, 2.391, 12.803], [0.159, 6.609, 18.154], [8.494, 6.222, 15.439], [8.192, 1.155, 16.761], [6.266, 8.65, 19.034], [9.546, 4.713, 17.226], [2.152, 6.305, 19.618], [0.745, 8.583, 19.844], [7.153, 7.856, 16.589], [7.011, 4.378, 14.141], [6.004, 10.432, 16.792], [1.783, 9.888, 14.067], [7.823, 9.198, 12.276]]}, "run_times": ["melt and quench of 2 cells with the learned potential PET-MAD, 64 runs (174 atoms): 2,699 to 5,147 s each on 4 vCPUs (AMD EPYC, Intel Xeon).", "r²SCAN relaxation, 128 runs (174 atoms): 419 to 4,135 s each on 16 vCPUs (AMD EPYC, Intel Xeon).", "a step, with no result as it stopped with an error, 8 runs: 7 to 9 s each on 16 vCPUs (AMD EPYC, Intel Xeon)."]}